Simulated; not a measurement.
{"formula": "MgSiO3", "space_group": "Pbcn", "property": "lattice thermal conductivity", "of": {"temperature_K": 300}, "method": {"name": "the phonons' Boltzmann equation with three-phonon, four-phonon and isotope scattering, and wave-like tunnelling between branches, on forces from r²SCAN", "program": "The DFT code, phono3py 4.13 and FourPhonon 1.3, with our own scripts for the force constants", "known_error": "In our test of r²SCAN near 300 K on 44 crystals that are bonded in three dimensions, it lay typically 13% above single crystals' measured values and 50% above polycrystals', and one in ten was off by a factor of 2."}, "notes": ["The conductivity is a mean over directions, for the perfect lattice as it is at 0 K, whether or not that survives to this temperature.", "The force constants were fitted to the forces in 36 randomly displaced supercells, with Born charges found by perturbation theory with r²SCAN.", "The strongest bonds set the cubic forces' share, which says little of a loosely held atom.", "The carriers' medians are weighted by the heat that each mode carries, and that of the free path needn't be the product of the other two. These medians follow whichever modes still carry the heat, so more scattering can raise them.", "The carriers' speed along a direction is only its part that way, and the figures that name no direction are of the mean.", "Branches are counted from the lowest at each wavevector.", "The phonons' mesh has 105 wavevectors, and a listed mode's share of the heat is that of all its equivalent wavevectors together. The modes nearest Γ also stand for the longer waves that the mesh misses, so their shares, and those of the lowest frequencies, depend on the mesh.", "Tunnelling between branches is in the conductivity, and is left out of the shares of the heat and of the medians.", "The grains' walls are taken to scatter every phonon. The values by axis within one grain have the bulk crystal's tunnelling.", "An element's sites are numbered in the order in which the structure lists them.", "Wavevectors q are in the reciprocal axes of the conventional cell.", "The remaining notes are on the crystal's structure and ground state.", "A real form can lie above another if it is made at high pressure or temperature. DFT can also misrank two forms, as r²SCAN puts rutile above anatase, and hcp Co above bcc.", "The gap in r²SCAN is typically 20 to 30% too narrow, by our tests."], "values": {"conductivity_W_per_m_K": 5.3, "conductivity_by_axis_W_per_m_K": {"a": 3.3, "b": 3.8, "c": 8.8}, "isotopically_pure_conductivity_W_per_m_K": 5.4, "conductivity_in_100_nm_grains_W_per_m_K": 4.4, "conductivity_by_axis_within_one_100_nm_grain_W_per_m_K": {"a": 2.9, "b": 3.0, "c": 7.3}, "frequency_below_which_heat_is_carried_in_100_nm_grains_cm-1": {"50%": 131, "90%": 366}, "percent_of_heat_by_the_lowest_three_branches_in_100_nm_grains": 39, "lattice_thermal_diffusivity_mm2_per_s": 2.1, "isochoric_heat_capacity_MJ_per_m3_K": 2.5, "heat_carriers": {"median_free_path_nm": 13, "median_speed_km_per_s": 3.9, "median_lifetime_ps": 3.2, "percent_of_heat_capacity_that_carries_half_the_heat": 1.4}, "heat_carriers_along_the_best_direction": {"median_speed_km_per_s": 3.7, "median_lifetime_ps": 2.3, "percent_of_heat_capacity_that_carries_half_the_heat": 1.3}, "heat_carriers_along_the_worst_direction": {"median_speed_km_per_s": 2.7, "median_lifetime_ps": 4.3, "percent_of_heat_capacity_that_carries_half_the_heat": 0.51}, "frequency_below_which_heat_is_carried_cm-1": {"50%": 108, "90%": 326}, "percent_of_heat_by_frequency_cm-1": {"0 to 50": 12, "50 to 100": 35, "100 to 150": 18, "150 to 200": 11, "200 to 250": 9, "250 to 300": 4, "300 to 350": 3, "350 to 400": 2, "400 to 450": 2, "450 to 500": 1, "over 500": 4}, "percent_of_heat_by_branch": {"1": 19, "2": 18, "3": 10, "4": 8, "5": 4, "6": 2, "7 to 120": 39}, "modes_that_carry_the_most_heat": [{"branch": 1, "at": "q = (0, 0, 1/7)", "equivalent_wavevectors": 2, "frequency_cm-1": 40, "speed_km_per_s": 4.7, "lifetime_ps": 26, "percent_of_heat": 4.1}, {"branch": 2, "at": "q = (1/3, 0, 1/7)", "equivalent_wavevectors": 4, "frequency_cm-1": 77, "speed_km_per_s": 5.0, "lifetime_ps": 9.6, "percent_of_heat": 3.6}, {"branch": 3, "at": "q = (0, 1/5, 0)", "equivalent_wavevectors": 2, "frequency_cm-1": 56, "speed_km_per_s": 7.1, "lifetime_ps": 13, "percent_of_heat": 3.5}, {"branch": 3, "at": "q = (0, 0, 1/7)", "equivalent_wavevectors": 2, "frequency_cm-1": 75, "speed_km_per_s": 7.6, "lifetime_ps": 8.4, "percent_of_heat": 3.3}, {"branch": 1, "at": "q = (0, 1/5, 1/7)", "equivalent_wavevectors": 4, "frequency_cm-1": 52, "speed_km_per_s": 4.1, "lifetime_ps": 17, "percent_of_heat": 3.3}, {"branch": 4, "at": "q = (0, 1/5, 1/7)", "equivalent_wavevectors": 4, "frequency_cm-1": 99, "speed_km_per_s": 7.3, "lifetime_ps": 5.2, "percent_of_heat": 3.2}, {"branch": 2, "at": "q = (0, 0, 1/7)", "equivalent_wavevectors": 2, "frequency_cm-1": 47, "speed_km_per_s": 5.2, "lifetime_ps": 15, "percent_of_heat": 2.8}, {"branch": 2, "at": "q = (0, 1/5, 0)", "equivalent_wavevectors": 2, "frequency_cm-1": 41, "speed_km_per_s": 5.1, "lifetime_ps": 17, "percent_of_heat": 2.4}], "heat_capacity_weighted_anharmonic_linewidth_percent_of_frequency": 1.7, "cubic_forces_at_classical_thermal_displacements_percent_of_harmonic": 13, "four_phonon_percent_of_heat_carrying_phonons_scattering": 8, "tunnelling_percent_of_conductivity": 16}, "measured": ["Measured on MgSiO3 (enstatite, Pbca): thermal conductivity 4.5 W/(m K) (298 K, average of literature measurements, mostly 20-35 C).", "Measured on MgSiO3 (enstatite, Pbca): thermal conductivity 4.34 W/(m K) (293 K).", "Measured on MgSiO3 (enstatite, Pbca): thermal conductivity 4.47 W/(m K) (293 K)."], "structure": {"cell": {"a": 9.264, "b": 8.726, "c": 5.318}, "sites": [["Mg", "4c", 0, 0.0962, 0.25], ["Mg", "4c", 0, 0.7372, 0.25], ["Si", "8d", 0.2078, 0.4088, 0.0663], ["O", "8d", 0.1181, 0.0939, 0.5783], ["O", "8d", 0.123, 0.2502, 0.0696], ["O", "8d", 0.1505, 0.4753, 0.79]], "relaxed_in": "r²SCAN", "starting_structure": "a measured one from the Crystallography Open Database"}, "ground_state": {"method": "r²SCAN", "program": "dft", "energy_above_hull_meV_per_atom": 6, "magnetic_order": "none"}, "notes_on_the_results": {"notes": ["The conductivity would be 8% higher without four-phonon scattering, and 1% lower in the relaxation-time approximation.", "Our own correction for the longest sound waves, which phono3py's mesh samples poorly, gives 12% of the conductivity.", "Tunnelling isn't calculated again for the mean values without four-phonon scattering, with one isotope of each element and in grains, but is held at 0.82 W/(m K).", "By the fitted force constants, the lowest optical mode at Γ is 81 cm⁻¹, with 63% of its kinetic energy on O (35% on O2 and 23% on O3), 25% on Si and 12% on Mg (12% on Mg2); and the lowest mode of the waves that double the cell, at q = (1/2, 0, 0), is 69 cm⁻¹, moving the atoms mostly along c, with 53% of its kinetic energy on O (30% on O3 and 12% on O1), 28% on Si and 18% on Mg.", "A separate calculation of its harmonic spectrum, by frozen waves, found no imaginary mode at its own wavevectors.", "The remaining notes are on the crystal's structure and ground state.", "The crystal lies 6 meV per atom above another structure of this formula, a measured one (COD 1548551) in space group P2_1/c."]}, "run_times": {"this_property": ["Drawing of randomly displaced supercells: 3 s on 4 vCPUs (AMD EPYC).", "r²SCAN single point, 40 runs: from 10 s (120 atoms, 3 k-points) to 41 s (200 atoms, 4 k-points) on 16 vCPUs (AMD EPYC), summing to 13 min.", "r²SCAN DFPT permittivity and Born charges with their ground state (40 atoms, 24 k-points, further k-points of its own for the field's response): 24 s on 16 vCPUs (AMD EPYC).", "phono3py and FourPhonon, phonon Boltzmann transport with three-phonon scattering and randomly sampled four-phonon processes, after a fit of force constants to given forces (40 atoms, 105 three-phonon q-points): 5.7 min on 16 vCPUs (AMD EPYC).", "Together these used 5.1 vCPU-hours."]}}